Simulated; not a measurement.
{"formula": "Sc5Ga2Sn", "space_group": "I4/mcm", "property": "relaxed structure and formation energy", "method": {"name": "r²SCAN", "program": "dft", "known_error": "On alloys and other crystals with few anions or none in our tests, it missed measured formation enthalpies by 0.05 eV per atom and volumes by 1.5% on average. Its competing phases and elements may have used any of our builds. Put on one zero, their energies agreed within 0.13 meV per atom in nine of ten, but about one magnetic run in fifty ended in another state."}, "notes": ["A learned potential took the relaxation's first steps, and DFT finished it. No distortion of lower symmetry was looked for, except any that an order of spins or orbitals brings, so the crystal may be unstable against one.", "The values with spin–orbit coupling rest on a further run, with no atom moved and the spins started along c. All the others leave it out.", "The hull is built from a list of measured and predicted phases of these elements, in the same method. Most of those were relaxed by a learned potential and then loosely by DFT, which in a few left the potential's cell as it was.", "In our tests the cohesive energies of 22 transition metals missed by 0.4 eV per atom on average, and a compound carries its elements' errors in proportion.", "The states at the Fermi level are averaged over about 0.1 eV.", "A label such as Sc1 counts that element's sites, in the structure's order.", "The formation energy is relative to hcp Sc (ferromagnetic in r²SCAN, unlike the real metal; the moments lower that metal by about 40 meV per Sc atom), α-Ga and grey Sn.", "Our list of phases has no other structure of this formula, so none was compared.", "r²SCAN puts grey tin, the reference for Sn, about 0.1 eV per atom too far below white tin, the metal (against the real difference in Mehl et al., arXiv:2010.07168). So a metal's formation energy can be about 0.1 eV too high for each Sn atom, as our fit to measured intermetallics also finds, with a wide scatter. That changes its energy above the hull only where elemental Sn is a competing phase."], "caution": "Some of these results are doubtful; see the notes after them.", "values": {"formation_energy_eV_per_atom": -0.655, "energy_above_hull_meV_per_atom": 0, "cohesive_energy_eV_per_atom": 4.29, "band_gap_eV": 0.0, "states_at_fermi_level_per_eV_per_atom": 0.66, "unenhanced_sommerfeld_coefficient_mJ_per_K2_per_mol_of_atoms": 1.55, "density_g_per_cm3": 4.63, "volume_Å3_per_atom": 21.65, "magnetic_order": "ferromagnetic", "kind_of_order_is_decided_in_this_method": false, "net_moment_μB_per_formula_unit": 0.83, "formation_energy_with_spin_orbit_eV_per_atom": -0.656, "band_gap_with_spin_orbit_eV": 0.0, "states_at_fermi_level_with_spin_orbit_per_eV_per_atom": 0.65, "dimensions_of_bonding": 3, "is_polar": false, "nearest_neighbours_Å": {"Ga–Ga": 2.76, "Sc–Ga": 2.83, "Sc–Sn": 3.08}, "neighbours": {"Sc1": "4 Ga at 2.87 Å, 2 Sn at 3.21 Å and 8 Sc at 3.32 Å", "Sc2": "3 Ga (1 at 2.83 and 2 at 2.84 Å), 2 Sn at 3.08 Å and 7 Sc at 3.30 to 3.69 Å", "Ga": "1 Ga at 2.76 Å and 8 Sc (2 at 2.83, 4 at 2.84 and 2 at 2.87 Å)", "Sn": "10 Sc (8 at 3.08 and 2 at 3.21 Å)"}, "lowest_mixture_of_other_formulas": [{"formula": "Sc3Ga2", "space_group": "I4/mcm", "share_of_atoms": 0.417, "formation_energy_eV_per_atom": -0.643, "structure_is_from": "the Materials Project"}, {"formula": "Sc5Sn3", "space_group": "P6_3/mcm", "share_of_atoms": 0.333, "formation_energy_eV_per_atom": -0.753, "structure_is_from": "the Materials Project"}, {"formula": "Sc2Ga", "space_group": "P6_3/mmc", "share_of_atoms": 0.25, "formation_energy_eV_per_atom": -0.543, "structure_is_by_analogy": true}], "energy_above_that_mixture_meV_per_atom": -1}, "structure": {"cell": {"a": 7.346, "c": 12.839}, "sites": [["Sc", "4c", 0, 0, 0], ["Sc", "16l", 0.1604, 0.6604, 0.1437], ["Ga", "8h", 0.3674, 0.8674, 0], ["Sn", "4a", 0, 0, 0.25]], "relaxed_in": "r²SCAN", "before_relaxation": {"source": "a calculated one from the Alexandria database", "space_group": "I4/mcm", "cell": {"a": 7.384, "c": 12.766}, "sites": [["Sc", "4c", 0, 0, 0], ["Sc", "16l", 0.1593, 0.6593, 0.1451], ["Ga", "8h", 0.3653, 0.8653, 0], ["Sn", "4a", 0, 0, 0.25]]}}, "notes_on_the_results": {"notes": ["The relaxed crystal is itself among the listed phases, one from Alexandria.", "The magnetic order is undecided, since the lowest states are too close to rank with confidence. DFT often gives a metal weak moments that the real one lacks, so this one's may not be real."]}, "run_times": {"relaxation_and_ground_state": ["The learned potential PET-MAD, first guess at the structure, which DFT may not use (16 atoms): 18 s on 4 vCPUs (AMD EPYC).", "r²SCAN single point, 5 runs (16 atoms): from 18 s (147 k-points, light settings) to 39 s (128 k-points, spin-polarised, light settings) on 4 vCPUs (AMD EPYC), summing to 2.2 min.", "r²SCAN single point, 8 runs (spin-polarised): from 11 s to 73 s (both of those: 16 atoms, 147 k-points, light settings) on 16 vCPUs (AMD EPYC), summing to 4.0 min.", "r²SCAN relaxation, 2 runs (16 atoms, 5×5×5 k-mesh, 4 steps): 10 s and 27 s (spin-polarised) on 16 vCPUs (AMD EPYC).", "r²SCAN single point with band energies (16 atoms, 245 k-points, bands at 70 k-points, spin-polarised): 52 s on 16 vCPUs (AMD EPYC).", "r²SCAN single point with density of states (16 atoms, 75 k-points, 600-point k-mesh for the density of states, spin-polarised): 29 s on 16 vCPUs (AMD EPYC).", "r²SCAN+SOC single point with density of states (16 atoms, 75 k-points, 600-point k-mesh for the density of states): 67 s on 16 vCPUs (AMD EPYC).", "Together these used 2.1 vCPU-hours."]}}